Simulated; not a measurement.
{"fragment": "Ir(MeCp)(cod)", "formula": "IrC14H19", "covered_by": "H*, 10 in the cell, or 5.5 a nm²", "abbreviations": {"MeCp": "methylcyclopentadienyl, C6H7", "cod": "1,5-cyclooctadiene, C8H12"}, "face": "Ir(211)", "about": "Part of a network of reactions for the thermal atomic layer deposition of Ir on itself. The slab was cut from the crystal at rev-vdW-DF2's lattice (a = 3.859 Å), and is 8.5 Å thick, with its lowest 50% of atoms held. It has (111) terraces three atoms wide, between (100) steps. In rev-vdW-DF2's tests of this slab with Cl, CO and an adatom, a finer k-mesh than the energies' moved an energy of adsorption by up to 0.008 eV (0.4%), a wider cell (where the site was the same) by 0.009 eV (0.5%), and more held layers by 0.02 eV (1.2%), where the percentages are of those energies' mean size.", "method": "Plane-wave PAW DFT in our DFT code. rev-vdW-DF2 made the structures and vibrations, from starts that learned potentials proposed, and r²SCAN+rVV10, optB88-vdW and RPBE are single points on those structures. optB88-vdW is close kin to rev-vdW-DF2, so their agreement shows little. RPBE has no dispersion, so it binds large fragments too weakly, to the slab and to each other. A star marks what is adsorbed. Energies are electronic, with no zero-point energy unless they say so. PET-MAD ran with D3 dispersion. The slab is Ir120, with its lowest 60 atoms held, in a cell of 1.82 nm² by 27.5 Å, with a dipole correction. Its k-mesh is 2×2 shifted for structures and 2×2 shifted for energies, which are extrapolated from a Gaussian smearing of 0.2 eV. Each energy had a search for lower electronic states. rev-vdW-DF2's also tested for a magnet, and the other methods have spin only where it found one. In a bond or a structure the slab's atoms are marked (s) and the layer's (l), and z is from the slab's highest atom under the layer alone. Atoms count as bonded within 1.22 times the sum of their covalent radii plus 0.1 Å, and hollows of different stacking aren't told apart. Wavenumbers are with the slab held still, so by the reduced mass the stretch of a bond to one of its atoms is too low, by up to about half where that atom is much the lighter. The layer is held still too, so the stretch of a heavy atom's bond to one of its light atoms can be several times too low. The layer's copies are spectators, and whatever the equation names is added to them. Every structure has that same count, which stay whole on the slab but are arranged anew, and its energy is taken against the layer alone, as its own search arranged it, which needn't be the lowest way. What is added can squeeze the spectators into the rest of a small cell, which can cost more than on a wide face at this coverage. Only a metal atom that is added, bare or in a complex, may bond to spectators, and not if one of its ligands is their like. Any other bond to one counts as another species, and so as another step. Whether such a layer would form, or last at a process's temperature, isn't tested here.", "the_layer_alone_in_rev-vdW-DF2": {"copies_by_their_bonds": {"H to 2 Ir": 10}}, "known_errors": ["Against 9 binding energies of H, O and small molecules on Ru, Rh and Ir, derived from measurements, the mean absolute error was 0.33 eV (29% of the mean size) in rev-vdW-DF2, 0.49 (43%) in r²SCAN+rVV10, 0.33 (29%) in optB88-vdW and 0.29 (25%) in RPBE. In rev-vdW-DF2, all of them were too strong. RPBE's error is mostly that of NH₃ and two alkanes, which it binds too weakly or not at all. In rev-vdW-DF2, 7 differences between them of over 0.2 eV (0.61 on average) were 25% off, and 100% had the right sign. So rev-vdW-DF2 missed our pass mark (0.2 eV and 25%, with differences under 50% off and 85% right in sign). Trends between faces are barely tested. No measured case had a halogen, a precursor or a large ligand, or was on Mo or a compound.", "In all 26 whole reactions that were checked against tabulated enthalpies (of metal halides, carbonyls and RuO₄), all four methods put the way from the gaseous precursor to the film too far uphill, by a mean 1.6 to 1.9 eV a molecule (47% to 57% of the mean size). Their spread doesn't show this error, and how it's shared among the steps is unknown.", "That check is of clean faces. Among spectators only two values were checked, water's binding among O on Ru and CO's barrier to burning among O on Rh (with 0.44 of a layer, against the measured 0.5), and the mean absolute error was 0.18 eV (20% of the mean size) in rev-vdW-DF2, 0.33 (37%) in r²SCAN+rVV10, 0.18 (21%) in optB88-vdW and 0.27 (30%) in RPBE. These are too few for a pass.", "A lower arrangement may exist. A fragment that is no step's reactant has seldom had such a start.", "Of 161 random states and tops on covered faces, a search twice as long from another seed found one lower by over 0.1 eV for 29 (18%), by 1.12 eV at most, and only a higher one for 25. It found one for 1 of the 2 that had none.", "In 14 random cases with no spin in the narrower cells, VASP's r²SCAN+rVV10 gave the saddles' heights over their two ends within 0.008 eV of this program's on average (1.0% of their mean size), and 0.04 eV at worst."], "search": "The learned potential PET-MAD relaxed 56 starts, and then 32 changes to the lowest. The starts brought the free molecule down onto the layer or into a hole in it, or took its poses from the clean face, so a lower form may lie behind a barrier. Another learned potential relaxed the lowest again. DFT relaxed 6 of the proposed structures. The given state is from one that was taken from the path of a step.", "reaction": "Ir(MeCp)(cod)(g) → Ir(MeCp)(cod)*", "its_energy_eV": {"covered": {"rev-vdW-DF2": -3.09, "r²SCAN+rVV10": -3.71, "optB88-vdW": -3.03, "RPBE": 0.15, "range": "3.86 eV, 155% of their mean size (0.68 eV without RPBE)", "signs": "differ, but only by RPBE's"}, "clean": {"rev-vdW-DF2": -4.37, "r²SCAN+rVV10": -5.07, "optB88-vdW": -4.25, "RPBE": -1.13}}, "rise_from_the_clean_face_eV": {"rev-vdW-DF2": 1.28, "r²SCAN+rVV10": 1.36, "optB88-vdW": 1.22, "RPBE": 1.28, "range": "0.14 eV, 11% of their mean size (0.14 eV without RPBE)", "signs": "agree"}, "in_rev-vdW-DF2": {"bonded": "Ir to 2 Ir; C to 1 Ir (×4)", "bonded_on_the_clean_face": "Ir to 4 Ir; C to 1 Ir (×6)", "bonds_to_the_slab_Å": {"Ir1–Ir(s)": [2.69, 2.7], "C6–Ir(s)": [2.16], "C9–Ir(s)": [2.13], "C11–Ir(s)": [2.25], "C13–Ir(s)": [2.2]}, "own_bonds_Å": {"C2–C6": 1.52, "Ir1–C7": 2.26, "C6–C7": 1.5, "C7–C9": 1.5, "C9–C11": 1.49, "C6–C13": 1.5, "C11–C13": 1.43, "Ir1–C15": 2.16, "Ir1–C17": 2.2, "C15–C17": 1.42, "C17–C19": 1.52, "C19–C22": 1.53, "Ir1–C25": 2.2, "C22–C25": 1.51, "Ir1–C27": 2.15, "C25–C27": 1.42, "C27–C29": 1.53, "C15–C32": 1.51, "C29–C32": 1.55}, "bader_charge_e": 0.19, "bader_charges_e": {"Ir1": 0.35, "C2": 0.03, "C6": -0.07, "C7": -0.06, "C9": -0.09, "C11": -0.09, "C13": -0.09, "C15": -0.07, "C17": -0.09, "C19": 0.04, "C22": 0.03, "C25": -0.08, "C27": -0.07, "C29": 0.04, "C32": 0.05}, "work_function_eV": {"the_layer_alone": 5.71, "with_it": 4.54}, "wavenumbers_cm-1": "36 53 85 93 106 113 135 156 170 190 229 238 246 247 270 307 333 343 357 386 387 451 455 487 500 575 582 621 668 672 689 743 772 789 798 803 820 831 845 865 871 876 912 937 942 954 959 968 989 991 1002 1008 1025 1042 1046 1085 1115 1146 1157 1168 1176 1182 1210 1215 1221 1263 1267 1272 1295 1296 1309 1333 1337 1349 1356 1386 1419 1419 1427 1429 1435 1443 1456 2787 2874 2902 2904 2908 2919 2934 2945 2968 2972 2977 2989 3020 3031 3034 3041 3045 3066 3081", "to_the_nearest_spectators_Å": ["H21–H(l) 2.41", "C9–H(l) 2.55", "H23–H(l) 2.58"], "structure_Å": "Ir1 0.00 0.00 1.47; C2 -2.48 -2.94 2.84; H3 -1.45 -3.18 3.11; H4 -3.04 -2.74 3.77; H5 -2.92 -3.84 2.37; C6 -2.59 -1.74 1.93; C7 -2.02 -0.43 2.40; H8 -1.78 -0.40 3.46; C9 -2.96 0.62 1.92; H10 -3.07 1.53 2.51; C11 -4.23 -0.05 1.51; H12 -5.21 0.42 1.63; C13 -4.01 -1.46 1.48; H14 -4.80 -2.20 1.63; C15 0.68 -1.37 3.00; H16 0.34 -2.38 2.76; C17 1.83 -0.92 2.29; H18 2.22 -1.61 1.53; C19 2.84 0.02 2.91; H20 2.96 -0.23 3.98; H21 3.82 -0.18 2.44; C22 2.49 1.50 2.72; H23 3.14 1.92 1.93; H24 2.72 2.09 3.63; C25 1.06 1.73 2.32; H26 0.88 2.60 1.67; C27 -0.01 1.33 3.17; H28 -0.92 1.93 3.12; C29 0.25 0.64 4.51; H30 -0.56 0.90 5.21; H31 1.17 1.07 4.95; C32 0.38 -0.90 4.41; H33 1.18 -1.26 5.08; H34 -0.54 -1.38 4.75; Ir(s) -1.51 -1.72 0.05; Ir(s) -2.04 1.04 0.04; Ir(s) -3.98 -0.78 -0.61; H(l) 5.29 1.11 1.02; H(l) -1.67 2.58 0.91; H(l) 4.71 3.78 1.05"}, "notes": ["Ir(MeCp)(cod)* is bound differently on the clean face (Ir to 4 Ir; C to 1 Ir (×6)), so the two faces' values are of unlike states."], "doubts": ["Some of these results are doubtful; see the notes after them."], "notes_on_the_results": {"doubts": ["Ir(MeCp)(cod)* has a ring that lies on the surface, and holds its Ir by only one carbon, so it's well on the way to splitting.", "Ir(MeCp)(cod)* on the clean face has a ring that lies on the slab, and holds its Ir by only one carbon, so it's well on the way to splitting."]}, "run_times": ["a search for a fragment's layers with the learned potential PET-MAD (163 atoms): 3,599 s on 16 vCPUs (AMD EPYC).", "anneals by molecular dynamics, and relaxations with a learned potential, and not DFT (130 atoms): 64 s on one shared H100.", "relaxations with a learned potential, and not DFT, 2 runs (130 to 164 atoms): 1 s each on one shared H100.", "rev-vdW-DF2 relaxation of a slab in our DFT code, 10 runs (130 to 164 atoms): 131 to 1,459 s each on 16 vCPUs (AMD EPYC, Intel Xeon).", "rev-vdW-DF2 single point on a slab in our DFT code, with a search for lower electronic states, 6 runs (130 to 164 atoms): 92 to 705 s each on 16 vCPUs (AMD EPYC, Intel Xeon).", "a search for a fragment's poses with the learned potential PET-MAD (154 atoms): 2,899 s on 16 vCPUs (Intel Xeon).", "a search for a fragment's poses among spectators with the learned potential PET-MAD (164 atoms): 1,885 s on 16 vCPUs (AMD EPYC).", "r²SCAN+rVV10 single point on a slab in our DFT code, with a search for lower electronic states, 4 runs (130 to 164 atoms): 235 to 440 s each on 16 vCPUs (AMD EPYC, Intel Xeon).", "optB88-vdW single point on a slab in our DFT code, with a search for lower electronic states, 4 runs (130 to 164 atoms): 80 to 253 s each on 16 vCPUs (AMD EPYC, Intel Xeon).", "RPBE single point on a slab in our DFT code, with a search for lower electronic states, 4 runs (130 to 164 atoms): 65 to 130 s each on 16 vCPUs (AMD EPYC).", "rev-vdW-DF2 force constants of an adsorbate by finite differences in our DFT code, 6 runs (164 atoms): 1,525 to 2,086 s each on 16 vCPUs (AMD EPYC, Intel Xeon).", "rev-vdW-DF2 relaxation with a molecule's height held in our DFT code, with the learned potential PET-MAD choosing the steps, 2 runs (164 atoms): 965 to 1,357 s each on 16 vCPUs (AMD EPYC, Intel Xeon).", "a run of our DFT code that needed more memory (164 atoms): 1,721 s on 16 vCPUs (Intel Xeon).", "rev-vdW-DF2 single point on a slab in our DFT code, with a search for lower electronic states (164 atoms): 392 s on 32 vCPUs (AMD EPYC)."]}